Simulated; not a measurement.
{"formula": "Na4CrIr3S8", "space_group": "R-3m", "property": "orbital make-up of the electronic states", "method": {"name": "r²SCAN, with Löwdin's projections of the states", "program": "our DFT code", "known_error": "In our tests on 61 crystals, our DFT code and VASP agreed within 0.05 eV on a centre and 1 point on a share nine times in ten, but another choice of orbitals often changes a share by 10 to 60% of itself, and typically moves a centre by 0.1 eV, or by 0.3 for an early metal's d and 0.7 for a metal's p."}, "notes": ["Our DFT code projects the states on free atoms' orbitals, made orthogonal by Löwdin's method, and our own script averages over energy, so counts and shares are approximate.", "A shell's centre is the mean energy of the middle 80% of its filled states, over all its element's atoms, and its marks are the means around their 10% and 90% points. Its count includes its share of the bonds, so a formally empty shell has one too.", "Energies are from the valence-band top, and states are counted down to −12 eV, or −17 for Cr 3d and S 3p. A shell may have gaps between its marks, so its centre is a mean and needn't be a level. Weight in a distant band can pull a mark far out, and the centre too.", "The shares of the highest filled and the lowest empty state are means over any states that are degenerate with them. Those within 0.3 eV can differ, since a flatter band nearby can outweigh that state.", "The rest of the states lies in shells that aren't named, such as most elements' outer s, or in no orbital, as between the atoms. Most metals' empty p shells aren't projected on, so their neighbours' counts and shares take in part of that weight.", "These states are calculated without spin–orbit coupling, which would split Ir 5d.", "The remaining notes are on the crystal's structure and ground state.", "A non-collinear magnetic order, of which none was calculated, may be lower.", "r²SCAN can choose the wrong magnetic order, or give one to a crystal that really has none."], "caution": "The crystal's structure or ground state is in some doubt; see the notes after the results.", "values": {"filled_shells": {"Cr 3d": {"electrons_per_atom": 4.7, "centre_eV": -2.45, "lower_mark_eV": -5.7, "upper_mark_eV": -1.1}, "Ir 5d": {"electrons_per_atom": 7.6, "centre_eV": -2.64, "lower_mark_eV": -5.6, "upper_mark_eV": -0.5}, "S 3p": {"electrons_per_atom": 4.7, "centre_eV": -3.74, "lower_mark_eV": -5.9, "upper_mark_eV": -1.0}}, "shares_within_0.3_eV_of_the_valence_band_top_percent": {"Ir 5d": 56, "S 3p": 39, "Cr 3d": 1, "the rest": 3}, "shares_within_0.3_eV_of_the_conduction_band_bottom_percent": {"Cr 3d": 35, "S 3p": 27, "Ir 5d": 19, "the rest": 19}, "shares_of_the_highest_filled_state_percent": {"Ir 5d": 59, "S 3p": 39, "the rest": 2}, "shares_of_the_lowest_empty_state_percent": {"Cr 3d": 57, "S 3p": 24, "Ir 5d": 2, "the rest": 17}}, "structure": {"cell": {"a": 7.235, "c": 18.867}, "sites": [["Na", "3a", 0, 0, 0], ["Na", "9e", 0.5, 0, 0], ["Cr", "3b", 0, 0, 0.5], ["Ir", "9d", 0.5, 0, 0.5], ["S", "6c", 0, 0, 0.2287], ["S", "18h", 0.1647, 0.8353, 0.1018]], "relaxed_in": "r²SCAN", "starting_structure": "a calculated one from the Alexandria database"}, "ground_state": {"method": "r²SCAN", "program": "our DFT code", "energy_above_hull_meV_per_atom": 28, "magnetic_order": "antiferromagnetic"}, "notes_on_the_results": {"notes": ["The remaining notes are on the crystal's structure and ground state.", "Without a U, the gap in r²SCAN of a compound with moments on an open d shell can be several times too narrow."]}, "run_times": {"this_property": ["Our DFT code, r²SCAN single point with density of states (32 atoms, 48 k-points, 384-point k-mesh for the density of states, spin-polarised): 3.1 min on 16 vCPUs (Intel Xeon)."]}}